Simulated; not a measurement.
{"conductor": "Al3Sc (L12)", "boundary": "Σ11 (113)[1-10] symmetric tilt boundary", "disorientation_deg": 50.5, "guest": "S in place of Sc", "series": ["The resistance that guests add to the Σ11 (113)[1-10] symmetric tilt boundary of Al3Sc (L12)", "The resistance that S adds to conductors' grain boundaries"], "method": "Landauer transmission at zero bias between two semi-infinite perfect crystals, from plane-wave PAW DFT in our DFT code, in r²SCAN, PBEsol and LAK (the meta-GGA of Lebeda, Aschebrock and Kümmel), all on one structure. The junction's potential comes from a slab of 156 atoms, with about 15 Å or more of each crystal, k-points that span 38 Å or more, a Gaussian smearing of 0.1 eV and no search for lower electronic states. Each crystal's potential comes from a bulk run of its own. The plane waves fade out smoothly around 330 eV in r²SCAN, 300 eV in PBEsol and 570 eV in LAK. The conductance per area, G, is averaged over the electrons' energies at 300 K, with the atoms at rest, and is summed over 544 inequivalent k-points in r²SCAN, which the program refined. With G₁ and G₂ the perfect crystals' ballistic conductances, the specific resistance is 1/G − (1/G₁ + 1/G₂)/2, a formula that takes the arriving electrons' directions to be randomised. 1 fΩ m² is 10⁻¹⁵ Ω m². Those sizes and methods are of the cell with 1.81 guests per nm². The clean boundary has the same cutoffs, in its own repeat.", "structure_found_by": "The clean boundary is flat, ordered and at 0 K. 1,468 trials on interatomic potentials, ranked by the learned potential PET-MAD, proposed its forms, at the crystal's own composition. r²SCAN relaxed the best in a periodic bicrystal, whose boundaries are about 14 Å apart, and this is the lowest that ended soundly, or the simplest that ties with it. It was then set between two perfect crystals at r²SCAN's lattice, which were held at the offset of that bicrystal's grains, and r²SCAN relaxed the 19 Å between them again, in a slab with about 7 Å or more of each. At 0.9 guests per nm², a learned potential proposed the guest's sites, r²SCAN relaxed 6 of them, and the lowest sound one was taken. Each denser cell starts from that site in a smaller repeat, with no new search, so it needn't be the lowest form at its coverage, and whether it would form wasn't calculated. Every cell was relaxed as a bicrystal with guests at one of its two boundaries, whose grains could part and slide, and then between perfect crystals as the clean one was. The guests are an ordered array, and not a random one. The dilute guest had no moment over 0.1 μB, so no cell has spin.", "tests": "On 15 ordered grain boundaries in 11 conductors, 25 Å of each crystal in the slab changed the resistance by at most 0.5%. Relaxing a region about 10 Å thicker around each of those boundaries changed its resistance by at most 2%. As a second code, SIESTA with TBtrans repeated 200 of our smaller ordered boundaries in PBEsol, on the same structures and by the same formula. Of those, 95 had a guest, and 183 were drawn at random. It gave no result on 2 more. Our DFT code's whole resistance differed from SIESTA's by a median 1.3%, and by at most 20%. In seven null tests, in which the guest was the host's own atom in a shaken supercell, the resistance came within 1.5% of the clean boundary's, and our margin for a real change is twice that. Without the refined run, what the guests add in the main method moved by a median 0.2% of the clean boundary's resistance, and by at most 3%, in 51 cells of 19 cases. A null test at copper's coherent twin was then 3.6% off, so without that run the margin is 7% at a boundary that reflects under a tenth.", "lab_check": "We found no usable measurement of what a known amount of an impurity adds to a boundary's resistance. On elemental metals' clean boundaries this method missed its lab check, as in earlier studies, since real polycrystals resisted up to several times as much.", "the_dilute_site": {"about": "In r²SCAN, PBEsol and RPBE, on r²SCAN's structures, scaled to each method's lattice, at a fixed length and at 0 K. A negative energy favours the boundary over the guest's lowest such site in the bulk. In 20 tests, twice the area moved such an energy by about 0.04 eV on average (3 to 6% of the mean size), and by 0.2 eV at most. The lab check above isn't of these energies.", "sort": "in place of Sc", "distance_from_the_boundary's_plane_A": 0.81, "segregation_energy_eV": {"r²SCAN": -1.66, "PBEsol": -1.41, "RPBE": -1.43}}, "by_coverage": [{"guests_per_nm2": 0.9, "guests'_spacing_along_their_rows_and_between_those_A": [10.0, 11.1], "doubts": ["Some of these results are doubtful; see the notes after them."], "results": {"r²SCAN": {"specific_resistance_fOhm_m2": 1.8, "conductance_per_fOhm_m2": 0.2816, "perfect_crystal's_ballistic_conductance_per_fOhm_m2": 0.572, "percent_of_channels_reflected": 50.8, "program's_estimate_of_the_k_sum's_error_in_the_conductance_percent": 0.9}, "PBEsol": {"specific_resistance_fOhm_m2": 1.8, "conductance_per_fOhm_m2": 0.2824, "perfect_crystal's_ballistic_conductance_per_fOhm_m2": 0.574, "percent_of_channels_reflected": 50.8, "program's_estimate_of_the_k_sum's_error_in_the_conductance_percent": 0.9}, "LAK": {"specific_resistance_fOhm_m2": 1.82, "conductance_per_fOhm_m2": 0.2796, "perfect_crystal's_ballistic_conductance_per_fOhm_m2": 0.571, "percent_of_channels_reflected": 51.0, "program's_estimate_of_the_k_sum's_error_in_the_conductance_percent": 0.9}}, "clean_boundary's_specific_resistance_fOhm_m2": {"r²SCAN": 1.74, "PBEsol": 1.71, "LAK": 1.78}, "added_resistance_fOhm_m2": {"r²SCAN": 0.06, "PBEsol": 0.09, "LAK": 0.05}, "added_as_percent_of_the_clean": {"r²SCAN": 4, "PBEsol": 5, "LAK": 3}, "agreement": "The change is within our margin of 3% in some of the methods.", "in_r²SCAN": {"guest's_neighbours_within_1.25_times_its_shortest_bonds_A": {"Al": [2.32, 2.33, 2.34], "Sc": [2.44]}, "widening_over_the_clean_boundary_A": 0.0, "grains'_slide_from_the_start_A": 0.01, "largest_change_in_a_distance_under_3.5_A_from_the_start_A": 0.01, "guest's_Bader_charge_e": -1.81}, "notes_on_the_results": {"doubts": ["In r²SCAN and PBEsol and LAK this cell or the clean one lacks the second, refined self-consistent run, so their difference is less sure."]}}, {"guests_per_nm2": 1.81, "guests'_spacing_along_their_rows_and_between_those_A": [5.8, 9.6], "doubts": ["Some of these results are doubtful; see the notes after them."], "results": {"r²SCAN": {"specific_resistance_fOhm_m2": 1.94, "conductance_per_fOhm_m2": 0.2711, "perfect_crystal's_ballistic_conductance_per_fOhm_m2": 0.573, "percent_of_channels_reflected": 52.7, "program's_estimate_of_the_k_sum's_error_in_the_conductance_percent": 0.7}, "PBEsol": {"specific_resistance_fOhm_m2": 1.88, "conductance_per_fOhm_m2": 0.276, "perfect_crystal's_ballistic_conductance_per_fOhm_m2": 0.575, "percent_of_channels_reflected": 52.0, "program's_estimate_of_the_k_sum's_error_in_the_conductance_percent": 0.6}, "LAK": {"specific_resistance_fOhm_m2": 1.98, "conductance_per_fOhm_m2": 0.268, "perfect_crystal's_ballistic_conductance_per_fOhm_m2": 0.571, "percent_of_channels_reflected": 53.1, "program's_estimate_of_the_k_sum's_error_in_the_conductance_percent": 0.8}}, "clean_boundary's_specific_resistance_fOhm_m2": {"r²SCAN": 1.74, "PBEsol": 1.71, "LAK": 1.78}, "added_resistance_fOhm_m2": {"r²SCAN": 0.21, "PBEsol": 0.17, "LAK": 0.21}, "added_as_percent_of_the_clean": {"r²SCAN": 12, "PBEsol": 10, "LAK": 12}, "agreement": "All 3 methods with a value have it raise the resistance, by 10% to 12%.", "in_r²SCAN": {"guest's_neighbours_within_1.25_times_its_shortest_bonds_A": {"Al": [2.34, 2.34, 2.45], "Sc": [2.44]}, "widening_over_the_clean_boundary_A": -0.01, "grains'_slide_from_the_start_A": 0.02, "largest_change_in_a_distance_under_3.5_A_from_the_start_A": 0.34, "guest's_Bader_charge_e": "left out, as the program doubted its basins"}, "notes_on_the_results": {"doubts": ["In r²SCAN and PBEsol and LAK this cell or the clean one lacks the second, refined self-consistent run, so their difference is less sure."]}}], "the_boundary": {"about": "In r²SCAN, for the clean boundary in the periodic bicrystal. A bond joins unlike atoms within 3.61 Å. An atom is disturbed if its neighbours lie, as a root mean square, over a tenth of the shortest bond from their places in either grain.", "lattice_constants_A": [4.087, 4.087, 4.087], "energy_J_m2": 0.538, "excess_volume_A3_per_A2": 0.29, "repeat's_area_A2": 55.4, "the_boundary's_plane_is": "a mirror", "disturbed_atoms_per_nm2": 21.7, "net_bonds_missing_per_nm2": 7.2, "shortest_distances_A": {"bicrystal": {"Al–Al": 2.71, "Al–Sc": 2.82, "Sc–Sc": 2.94}, "bulk": {"Al–Al": 2.89, "Al–Sc": 2.89, "Sc–Sc": 4.09}}}, "structure_at_1.81_guests_per_nm2": {"guest's_place_among_the_atoms_between_counted_from_0": 27, "repeat_in_the_plane_A": [[5.7793, 0.0, 0.0], [2.8897, 9.584, 0.0]], "lower_crystal": {"fills_the_heights_below_A": 4.454, "vectors_A": [[5.7793, 0.0, 0.0], [2.8897, 9.584, 0.0], [2.8897, 2.6138, 1.2322]], "atoms_A": [["Sc", 7.224, 8.274, 6.303], ["Al", 5.779, 8.71, 8.767], ["Al", 8.669, 8.71, 8.767], ["Al", 7.224, 10.888, 7.535]]}, "atoms_between_A": [["Al", 2.892, 0.863, 5.071], ["Al", 5.776, 0.863, 5.071], ["Al", 7.224, 5.655, 5.084], ["Sc", 4.334, 5.65, 5.072], ["Al", 5.781, 3.475, 6.316], ["Al", 2.888, 3.475, 6.316], ["Al", 4.335, 8.262, 6.299], ["Sc", 7.224, 8.269, 6.315], ["Sc", 1.445, 1.29, 7.515], ["Al", 5.776, 6.085, 7.548], ["Al", 2.893, 6.085, 7.548], ["Al", 4.335, 1.308, 7.555], ["Al", 2.9, 8.697, 8.759], ["Al", 5.77, 8.697, 8.759], ["Sc", 4.335, 3.927, 8.801], ["Al", 1.445, 3.888, 8.821], ["Sc", 7.224, 6.525, 10.005], ["Al", 5.763, 1.742, 10.032], ["Al", 2.906, 1.742, 10.032], ["Al", 4.335, 6.492, 10.052], ["Sc", 4.335, 9.106, 11.171], ["Al", 7.225, 9.201, 11.2], ["Al", 5.752, 4.309, 11.334], ["Al", 2.917, 4.309, 11.334], ["Al", 1.445, 2.192, 12.437], ["Al", 2.875, 7.018, 12.474], ["Al", 5.795, 7.018, 12.474], ["S", 4.334, 1.306, 12.974], ["Al", 4.335, 4.931, 13.814], ["Sc", 1.445, 4.779, 13.831], ["Al", 3.053, 9.441, 13.872], ["Al", 5.616, 9.44, 13.872], ["Al", 2.901, 6.991, 15.2], ["Al", 5.769, 6.991, 15.2], ["Al", 1.445, 2.212, 15.224], ["Sc", 4.335, 2.18, 15.249], ["Al", 2.89, 4.386, 16.368], ["Al", 5.78, 4.386, 16.368], ["Al", 7.225, 9.127, 16.408], ["Sc", 4.335, 9.175, 16.462], ["Al", 4.335, 6.537, 17.643], ["Sc", 7.225, 6.538, 17.658], ["Al", 2.886, 1.749, 17.677], ["Al", 5.784, 1.749, 17.677], ["Sc", 4.335, 3.928, 18.855], ["Al", 1.445, 3.919, 18.864], ["Al", 2.887, 8.715, 18.9], ["Al", 5.783, 8.715, 18.9], ["Sc", 1.445, 1.31, 20.131], ["Al", 5.779, 6.1, 20.119], ["Al", 2.891, 6.1, 20.119], ["Al", 4.335, 1.32, 20.132], ["Al", 5.785, 3.497, 21.351], ["Al", 2.886, 3.497, 21.351], ["Al", 4.335, 8.282, 21.36], ["Sc", 7.225, 8.284, 21.358], ["Al", 2.889, 0.88, 22.593], ["Al", 5.781, 0.88, 22.593], ["Al", 7.225, 5.673, 22.585], ["Sc", 4.335, 5.67, 22.587]], "upper_crystal": {"fills_the_heights_above_A": 23.21, "vectors_A": [[-5.7793, 0.0, 0.0], [-2.8897, -9.584, 0.0], [-2.8897, -2.6138, 1.2322]], "atoms_A": [["Sc", 4.335, 3.934, 18.897], ["Al", 5.78, 3.498, 21.362], ["Al", 2.89, 3.498, 21.362], ["Al", 4.335, 1.32, 20.13]]}}, "run_times": ["r²SCAN relaxation between two leads, in our DFT code (108 atoms): 16 s on one H200.", "r²SCAN relaxation of a bicrystal and its third vector, in our DFT code, 4 runs (88 to 176 atoms): 26 to 81 s each on 32 vCPUs (AMD EPYC, AMD EPYC 9755, Intel Xeon).", "r²SCAN relaxation between two leads, in our DFT code, 2 runs (108 to 216 atoms): 69 to 143 s each on 32 vCPUs (Intel Xeon).", "r²SCAN transmission in our DFT code (312 atoms): 214 s on one H100.", "PBEsol transmission in our DFT code (312 atoms): 220 s on one H100.", "LAK transmission in our DFT code (312 atoms): 442 s on one H100.", "r²SCAN transmission in our DFT code, 2 runs (156 atoms): 894 to 1,881 s each on 32 vCPUs (AMD EPYC 9755, Intel Xeon).", "PBEsol transmission in our DFT code, 2 runs (156 atoms): 870 to 1,244 s each on 32 vCPUs (AMD EPYC, Intel Xeon).", "LAK transmission in our DFT code, 2 runs (156 atoms): 2,087 to 2,196 s each on 32 vCPUs (AMD EPYC, AMD EPYC 9755)."]}